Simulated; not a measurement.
{"formula": "HfPt2Au", "space_group": "Pmmn", "property": "relaxed structure and formation energy", "method": {"name": "r²SCAN", "program": "our DFT code", "known_error": "On alloys and other crystals with few anions or none in our tests, it missed measured formation enthalpies by 0.05 eV per atom and volumes by 1.5% on average. Its competing phases and elements may have used any of our builds. Put on one zero, their energies agreed within 0.13 meV per atom in nine of ten, but about one magnetic run in fifty ended in another state."}, "notes": ["A learned potential took the relaxation's first steps, and DFT finished it. No distortion of lower symmetry was looked for, except any that an order of spins or orbitals brings, so the crystal may be unstable against one.", "The values with spin–orbit coupling rest on a further run, with no atom moved. All the others leave it out. In our tests on six compounds, our DFT code and VASP differed by 0.01 eV per atom on average in the coupling's effect on the formation energy.", "The hull is built from a list of measured and predicted phases of these elements, in the same method. Most of those were relaxed by a learned potential and then loosely by DFT, which in a few left the potential's cell as it was.", "In our tests the cohesive energies of 22 transition metals missed by 0.4 eV per atom on average, and a compound carries its elements' errors in proportion.", "The states at the Fermi level are averaged over about 0.1 eV.", "The formation energy is relative to hcp Hf, fcc Pt and fcc Au.", "Our list of phases has no other structure of this formula, so none was compared."], "values": {"formation_energy_eV_per_atom": -0.909, "energy_above_hull_meV_per_atom": 36, "cohesive_energy_eV_per_atom": 6.2, "band_gap_eV": 0.0, "states_at_fermi_level_per_eV_per_atom": 0.35, "unenhanced_sommerfeld_coefficient_mJ_per_K2_per_mol_of_atoms": 0.82, "density_g_per_cm3": 19.01, "volume_Å3_per_atom": 16.72, "magnetic_order": "none", "formation_energy_with_spin_orbit_eV_per_atom": -0.897, "band_gap_with_spin_orbit_eV": 0.0, "states_at_fermi_level_with_spin_orbit_per_eV_per_atom": 0.36, "dimensions_of_bonding": 3, "is_polar": false, "nearest_neighbours_Å": {"Hf–Au": 2.85, "Hf–Pt": 2.85}, "neighbours": {"Hf": "8 Pt (2 at 2.85, 4 at 2.86 and 2 at 2.88 Å) and 4 Au (2 at 2.85 and 2 at 2.92 Å) [anticuboctahedron]", "Pt": "4 Hf (1 at 2.85, 2 at 2.86 and 1 at 2.88 Å), 4 Pt (2 at 2.85 and 2 at 2.93 Å) and 4 Au at 2.86 Å [anticuboctahedron]", "Au": "4 Hf (2 at 2.85 and 2 at 2.92 Å) and 8 Pt at 2.86 Å [anticuboctahedron]"}, "lowest_mixture_of_other_formulas": [{"formula": "HfPt3", "space_group": "P6_3/mmc", "share_of_atoms": 0.6, "formation_energy_eV_per_atom": -1.15, "structure_is_from": "the Materials Project"}, {"formula": "HfAu4", "space_group": "Pnma", "share_of_atoms": 0.25, "formation_energy_eV_per_atom": -0.433, "structure_is_by_analogy": true}, {"formula": "HfPtAu", "space_group": "P4/nmm", "share_of_atoms": 0.15, "formation_energy_eV_per_atom": -0.979, "structure_is_from": "OQMD"}], "energy_above_that_mixture_meV_per_atom": 36}, "structure": {"origin_choice": 2, "cell": {"a": 4.722, "b": 5.705, "c": 4.963}, "sites": [["Hf", "2a", 0.25, 0.25, 0.1709], ["Pt", "4e", 0.25, 0, 0.6742], ["Au", "2b", 0.25, 0.75, 0.1744]], "relaxed_in": "r²SCAN", "before_relaxation": {"source": "a calculated one from the Alexandria database", "space_group": "Pmmn", "origin_choice": 2, "cell": {"a": 4.747, "b": 5.745, "c": 5.004}, "sites": [["Hf", "2a", 0.25, 0.25, 0.1705], ["Pt", "4e", 0.25, 0.0002, 0.6731], ["Au", "2b", 0.25, 0.75, 0.1725]]}}, "notes_on_the_results": {"notes": ["No lower state came from starting with parallel spins."]}, "run_times": {"relaxation_and_ground_state": ["The learned potential PET-MAD, first guess at the structure, which DFT may not use (8 atoms): 8 s on 4 vCPUs (AMD EPYC).", "Our DFT code, r²SCAN single point, 5 runs (8 atoms): from 9 s (240 k-points, light settings) to 17 s (672 k-points) on 4 vCPUs (AMD EPYC), summing to 62 s.", "Our DFT code, r²SCAN relaxation (8 atoms, 300 k-points, 6 steps): 12 s on 16 vCPUs (AMD EPYC).", "Our DFT code, r²SCAN single point with band energies (8 atoms, 336 k-points, bands at 300 k-points): 11 s on 16 vCPUs (AMD EPYC).", "Our DFT code, r²SCAN single point with density of states (8 atoms, 180 k-points, 1,440-point k-mesh for the density of states): 10 s on 16 vCPUs (AMD EPYC).", "Our DFT code, r²SCAN+SOC single point with density of states (8 atoms, 180 k-points, 1,440-point k-mesh for the density of states): 31 s on 16 vCPUs (AMD EPYC).", "Together these used 22 vCPU-minutes."]}}